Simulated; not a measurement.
{"formula": "MnSiO3", "space_group": "C2/c", "property": "the elastic constants, and the bulk, shear and Young's moduli", "method": {"name": "small strains, starting from the crystal as relaxed in optB86b-vdW", "program": "VASP 6.6.1", "run_in": "optB86b-vdW", "as_run": ["VASP strained the relaxed crystal, in optB86b-vdW."], "by_quantity": ["bulk modulus: optB86b-vdW, Hill's mean"], "in_general": "The cell is strained slightly along each independent direction, its atoms are relaxed, and the elastic constants are read from the stresses, in the ground state's own method and magnetic order. The moduli are Hill's means for a dense polycrystal at 0 K. They say how a perfect crystal gives at first, and nothing of when it yields or breaks. Our DFT code, VASP or ABINIT gives the forces and stresses, and our own scripts fit the constants to them. Outside our DFT code they also relax the atoms, and they correct VASP's stress for its cutoff."}, "notes": ["VASP strained the relaxed crystal, in optB86b-vdW."], "structure": {"cell": {"a": 9.895, "b": 9.354, "c": 5.316, "beta": 109.27}, "sites": [["Mn", "4e", 0, 0.1097, 0.25], ["Mn", "4e", 0, 0.7557, 0.25], ["Si", "8f", 0.1992, 0.4165, 0.2367], ["O", "8f", 0.125, 0.084, 0.6553], ["O", "8f", 0.1254, 0.2631, 0.1312], ["O", "8f", 0.1445, 0.4702, 0.4831]], "relaxed_in": "optB86b-vdW", "starting_structure": "a measured one from the Crystallography Open Database"}, "values": {"bulk_modulus_in_GPa": 85, "shear_modulus_in_GPa": 40, "Young's_modulus_in_GPa": 105}, "notes_on_the_results": {"notes": ["Elastic constants in GPa (atoms relaxed under strains of about 1%, x along a and y in the plane of a and b): C₁₁ = 133, C₁₂ = 57.4, C₁₃ = 59.0, C₂₂ = 116, C₂₃ = 82.1, C₃₃ = 234, C₄₄ = 53.2, C₅₅ = 29.9, C₆₆ = 41.2, C₁₅ = 20.9, C₂₅ = 21.1, C₃₅ = 28.1, C₄₆ = 3.8.", "A polycrystal, by Hill's mean: bulk modulus 85.1 GPa, shear modulus 40.5 GPa, Young's modulus 105 GPa, Poisson's ratio 0.29."]}, "run_times": {"this_calculation": ["The learned potential PET-OMat, finite-difference Hessian to precondition DFT's relaxation, 9 runs (40 atoms): 22 to 30 s each on 4 vCPUs (AMD EPYC), summing to 3.8 min.", "VASP, optB86b-vdW relaxation in a fixed cell for the elastic constants, 9 runs (40 atoms, 45 k-points, spin-polarised): from 13 min (2 steps) to 76 min (7 steps) on 32 vCPUs, summing to 4.9 h.", "Together these used 158 vCPU-hours."]}}